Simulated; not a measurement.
{"formula": "BaGa2Se2S2", "space_group": "Cccm", "property": "Seebeck coefficient against doping and temperature", "of": {"carriers": "holes"}, "method": {"name": "Boltzmann equation at a constant relaxation time, on HSE06's bands with spin–orbit coupling, as our own script fitted them to its levels and r²SCAN's", "program": "The DFT code and BoltzTraP2 26.3.1", "known_error": "In our only tests with gaps over 1 eV in r²SCAN, on three oxides and TiCoSb, whose gaps reach 2.2 eV, it fell short of all 14 measured coefficients, typically by a third. Our checks add no k-points between the lines that a note describes, so a value can occasionally be off by several times what they show, above all where many bands cross near an edge, as in a supercell."}, "notes": ["Each mass is that of one parabolic band with as many holes and the same conductivity or Seebeck coefficient.", "The values without an axis are for grains of all orientations side by side.", "While one sign of carrier conducts, the coefficient depends on how the relaxation time changes with energy, and not on its length. The second set of values has scattering in proportion to the density of states, which in doped crystals missed measurements by more, nearly always falling short, and sometimes had the wrong sign.", "The highest power factor is sought among the dopings of 10¹⁷ to 10²¹ per cm³ that give the coefficient the carriers' own sign, and leave the Fermi level within 0.5 eV of the gap.", "Doping only moves the Fermi level in the static crystal's bands, which is crude at 10²¹ per cm³. Phonon drag and polarons are left out, and whether the crystal can be so doped or so heated isn't calculated.", "The remaining notes are on the crystal's structure and ground state.", "The gap in r²SCAN+rVV10 is typically 20 to 30% too narrow, by our tests."], "structure": {"cell": {"a": 6.145, "b": 11.006, "c": 11.214}, "sites": [["Ba", "4a", 0, 0, 0.25], ["Ga", "8l", 0.0077, 0.2567, 0], ["Se", "8l", 0.2431, 0.9156, 0], ["S", "8k", 0.25, 0.25, 0.1556]], "relaxed_in": "r²SCAN+rVV10", "starting_structure": "a calculated one, made by putting other elements into a structure from the Materials Project or the Crystallography Open Database and relaxing it with the learned potential PET-OMat"}, "values": {"net_doping_per_cm3": [1e+18, 1e+19, 1e+20, 1e+21], "seebeck_coefficient_microvolt_per_K": {"300 K": [516, 321, 146, 33], "600 K": [614, 416, 226, 73], "900 K": [669, 471, 277, 110]}, "seebeck_coefficient_with_scattering_by_density_of_states_microvolt_per_K": {"300 K": [454, 260, 94, 10], "600 K": [552, 355, 169, 26], "900 K": [607, 409, 216, 47]}, "seebeck_coefficient_by_axis_microvolt_per_K": {"a": {"300 K": [526, 330, 156, 43], "600 K": [629, 432, 241, 88], "900 K": [688, 490, 295, 126]}, "b": {"300 K": [514, 318, 144, 26], "600 K": [607, 409, 218, 56], "900 K": [655, 457, 262, 85]}, "c": {"300 K": [498, 303, 127, 77], "600 K": [614, 417, 235, 175], "900 K": [735, 538, 352, 221]}}, "conductivity_over_relaxation_time_1e18_per_ohm_m_s": {"300 K": [0.035, 0.35, 3.2, 23], "600 K": [0.03, 0.3, 2.9, 21], "900 K": [0.025, 0.25, 2.5, 19]}, "conductivity_over_relaxation_time_by_axis_1e18_per_ohm_m_s": {"a": {"300 K": [0.027, 0.27, 2.7, 24], "600 K": [0.026, 0.26, 2.5, 23], "900 K": [0.024, 0.24, 2.3, 21]}, "b": {"300 K": [0.073, 0.72, 6.6, 43], "600 K": [0.06, 0.6, 5.7, 38], "900 K": [0.049, 0.49, 4.7, 33]}, "c": {"300 K": [0.0048, 0.047, 0.4, 2.2], "600 K": [0.0036, 0.035, 0.33, 3.2], "900 K": [0.0035, 0.035, 0.35, 4.0]}}, "fermi_level_below_the_valence_band_top_eV": {"300 K": [-0.09, -0.03, 0.05, 0.24], "600 K": [-0.24, -0.12, 0.01, 0.23], "900 K": [-0.42, -0.24, -0.05, 0.2]}, "conductivity_mass_in_electron_masses": {"300 K": [0.8, 0.81, 0.87, 1.2], "600 K": [0.94, 0.95, 0.99, 1.3], "900 K": [1.1, 1.1, 1.1, 1.5]}, "seebeck_mass_in_electron_masses": {"300 K": [1.2, 1.2, 1.3, 1.1], "600 K": [1.3, 1.3, 1.3, 1.3], "900 K": [1.3, 1.3, 1.3, 1.3]}, "highest_power_factor_over_relaxation_time_1e10_W_per_m_K2_s": {"300 K": 7.0, "600 K": 17, "900 K": 26}, "doping_at_that_power_factor_per_cm3": {"300 K": 1e+20, "600 K": 3e+20, "900 K": 4e+20}, "seebeck_coefficient_at_that_power_factor_microvolt_per_K": {"300 K": 130, "600 K": 157, "900 K": 161}, "gap_of_these_bands_eV": 3.12}, "ground_state": {"method": "r²SCAN+rVV10", "program": "dft", "energy_above_hull_meV_per_atom": 11, "magnetic_order": "none"}, "notes_on_the_results": {"notes": ["The bands are r²SCAN's, corrected by a fit to HSE06's own levels at 37 k-points. Near the edges the fit misses a point that is left out of it by about 3 meV, on average.", "The bands have a gap of 3.12 eV, against a gap of 2.50 eV in r²SCAN with spin–orbit coupling.", "Within 0.3 eV of their top, the valence bands have maxima at Γ (one valley) and at Γ (one valley, 0.29 eV lower).", "The sums count the calculated bands' states within 1.2 eV of the band edges, with BoltzTraP2's limit on the Fermi function's argument (fd._FD_XMAX) set to 60. For the second set, our script finds the mean squared velocity at each energy in bins of 0.005 meV, on up to eight randomly shifted k-meshes.", "BoltzTraP2 interpolated the bands from 320 k-points that symmetry leaves distinct, and misses further points near the edges by about 1 meV. The crystal's lattice planes lie up to 11.2 Å apart, so each k-point near a band edge was put on a line of 12 across the zone, at right angles to those planes. As a check, the sums were repeated with lines of half as many, and with a Fourier series that is smoother from one line to the next, each time with other random shifts. That changes the given tables of Seebeck coefficients and conductivities by 4% or less, with a coefficient's size taken as at least 86 μV/K and at most 500."]}, "run_times": {"this_property": ["r²SCAN single point, 2 runs (14 atoms): 13 s (24 k-points) and 26 s (108 k-points) on 4 vCPUs (AMD EPYC).", "r²SCAN single point with band energies (14 atoms, 24 k-points, bands at 50 k-points): 12 s on 16 vCPUs (AMD EPYC).", "r²SCAN single point with band energies (14 atoms, 24 k-points, bands at 8 k-points): 14 s on 4 vCPUs (AMD EPYC).", "r²SCAN+SOC single point with band energies, 5 runs (14 atoms, 24 k-points): from 18 s (bands at 7 k-points) to 87 s (bands at 68 k-points) on 16 vCPUs (AMD EPYC), summing to 3.5 min.", "Gaussian-process model of a hybrid's correction to the bands, 3 runs: 1 s each on 4 vCPUs (Intel Xeon), summing to 3 s.", "HSE06+SOC single point with band energies, 4 runs (14 atoms, 16 k-points, light settings): from 46 s (bands at 6 k-points) to 1.9 min (bands at 9 k-points) on 32 vCPUs, summing to 5.0 min.", "r²SCAN+SOC single point with band energies, 2 runs (14 atoms, 24 k-points, bands at 87 k-points): 58 to 89 s each on 16 vCPUs (Intel Xeon).", "BoltzTraP2, band interpolation and Boltzmann transport, 3 runs (14 atoms, 11 bands): from 13 s to 18 s (both of those: 320 irreducible k-points) on 4 vCPUs (AMD EPYC), summing to 47 s.", "BoltzTraP2, band interpolation and search for valleys (14 atoms, 11 bands, 152 irreducible k-points): 2 s on 4 vCPUs (AMD EPYC).", "Together these used 4.4 vCPU-hours."]}}